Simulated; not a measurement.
{"formula": "Au3Bi2Sb2", "space_group": "C2/m", "property": "electric field gradients and quadrupole couplings", "method": {"name": "r²SCAN+rVV10", "program": "dft", "known_error": "These runs use's own PAW data, which differ from the ground state's."}, "notes": ["Spin–orbit coupling is left out, which can move the gradients at and beside Au, Bi and Sb. In our tests it moved some heavy elements' by next to nothing, and Bi's in Bi₂Se₃ by over half."], "caution": "Some of these results are doubtful; see the notes after them.", "values": {"sites": {"Au1": {"Vzz_1e21_V_per_m2": 8.38, "asymmetry": 0.03, "isotope": "197Au", "quadrupole_coupling_size_MHz": 111, "highest_NQR_line_MHz": 55.4}, "Au2": {"Vzz_1e21_V_per_m2": 10.1, "asymmetry": 0.83, "isotope": "197Au", "quadrupole_coupling_size_MHz": 134, "highest_NQR_line_MHz": 74.3}, "Bi": {"Vzz_1e21_V_per_m2": -19.3, "asymmetry": 0.62, "Vzz_axis": "along b", "isotope": "209Bi", "quadrupole_coupling_size_MHz": 197, "highest_NQR_line_MHz": 31.7}, "Sb": {"Vzz_1e21_V_per_m2": 8.93, "asymmetry": 0.21, "isotope": "121Sb", "quadrupole_coupling_size_MHz": 117, "highest_NQR_line_MHz": 34.9}}}, "structure": {"cell": {"a": 13.674, "b": 4.351, "c": 6.075, "beta": 91.13}, "sites": [["Au", "2a", 0, 0, 0], ["Au", "4i", 0.1764, 0, 0.7427], ["Bi", "4i", 0.1913, 0, 0.2587], ["Sb", "4i", 0.454, 0, 0.2794]], "relaxed_in": "r²SCAN+rVV10", "starting_structure": "a calculated one from the Alexandria database"}, "ground_state": {"method": "r²SCAN+rVV10", "program": "dft", "energy_above_hull_meV_per_atom": 46, "magnetic_order": "none"}, "notes_on_the_results": {"notes": ["The gradients are for atoms at rest. Vzz is the tensor's principal value of largest size. A coupling is the size of eQVzz/h, for the isotope's tabulated quadrupole moment Q (Stone, IAEA, INDC(NDS)-0833, 2021, and for Bi arXiv:2503.19488). A site's number counts its element's sites in the structure's order.", "By Löwdin's projections in the DFT code, Bi's p orbital along the axis of Vzz holds 1.11 electrons, and the two across it 1.06 each on average. These counts move charge from anions to cations, so they compare only between sites with like neighbours, and to about 0.03 electron. In our tests an imbalance of under 0.2 electron followed the gradient poorly.", "The gradient at Au1 and Au2 is less sure than the known error says. Those of linear gold(I) were 11 to 38% too small, and those of square-planar gold(III) up to 1.9 mm/s off, most of all where the measured one is near zero.", "At Au1, Au2 and Sb, a coarser mesh of k-points may change the gradient by up to a quarter, or by 0.04 × 10²¹ V/m² where it is small.", "Where the asymmetry is near 1, Vzz's sign and axis say little."]}, "run_times": {"this_property": ["r²SCAN+rVV10 single point with electric field gradients (7 atoms, 2,240 k-points): 1.9 min on 16 vCPUs (Intel Xeon).", "r²SCAN+rVV10 single point with electric field gradients on a coarser k-mesh as a check (7 atoms, 1,050 k-points): 2.1 min on 4 vCPUs (Intel Xeon).", "r²SCAN+rVV10 single point (7 atoms, 480 k-points): 15 s on 16 vCPUs (AMD EPYC).", "Together these used 42 vCPU-minutes."]}}